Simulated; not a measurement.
{"formula": "La2HfN2Se2", "space_group": "I4/mmm", "property": "orbital make-up of the electronic states", "method": {"name": "r²SCAN, with Löwdin's projections of the states", "program": "our DFT code", "known_error": "In our tests on 61 crystals, our DFT code and VASP agreed within 0.05 eV on a centre and 1 point on a share nine times in ten, but another choice of orbitals often changes a share by 10 to 60% of itself, and typically moves a centre by 0.1 eV, or by 0.3 for an early metal's d and 0.7 for a metal's p."}, "notes": ["Our DFT code projects the states on free atoms' orbitals, made orthogonal by Löwdin's method, and our own script averages over energy, so counts and shares are approximate.", "A shell's centre is the mean energy of the middle 80% of its filled states, over all its element's atoms, and its marks are the means around their 10% and 90% points. Its count includes its share of the bonds, so a formally empty shell has one too.", "What a shell has below the lowest energy that is counted, as in the 2s bands of N, O and F, is left out, so its count can be short.", "Energies are from the valence-band top, and states are counted down to −12 eV. A shell may have gaps between its marks, so its centre is a mean and needn't be a level. Weight in a distant band can pull a mark far out, and the centre too.", "The shares of the highest filled and the lowest empty state are means over any states that are degenerate with them. Those within 0.3 eV can differ, since a flatter band nearby can outweigh that state.", "The rest of the states lies in shells that aren't named, such as most elements' outer s, or in no orbital, as between the atoms. Most metals' empty p shells aren't projected on, so their neighbours' counts and shares take in part of that weight.", "The d shell of La is wide enough to take in part of the neighbours' states, so its weight in the filled states can be too high.", "The f shell of La is empty in the free atom, so its count is mixed in from other states, and its weight in the filled states depends much on the projection.", "r²SCAN puts the empty f levels of La too low, so their share of the lowest empty states can be too high.", "These states are calculated without spin–orbit coupling, which would split Hf 5d and Se 4p.", "The remaining notes are on the crystal's structure and ground state.", "The gap in r²SCAN is typically 20 to 30% too narrow, by our tests.", "With spin–orbit coupling a gap in r²SCAN is usually too narrow, so it needn't be nearer the real one than the gap without."], "values": {"filled_shells": {"La 5d": {"electrons_per_atom": 1.4, "centre_eV": -2.88, "lower_mark_eV": -4.2, "upper_mark_eV": -1.6}, "La 4f": {"electrons_per_atom": 0.2, "centre_eV": -1.88, "lower_mark_eV": -3.5, "upper_mark_eV": -0.8}, "Hf 5d": {"electrons_per_atom": 2.0, "centre_eV": -3.25, "lower_mark_eV": -4.3, "upper_mark_eV": -1.8}, "N 2p": {"electrons_per_atom": 4.1, "centre_eV": -2.44, "lower_mark_eV": -4.1, "upper_mark_eV": -0.9}, "Se 4p": {"electrons_per_atom": 4.6, "centre_eV": -2.65, "lower_mark_eV": -4.1, "upper_mark_eV": -1.3}}, "shares_within_0.3_eV_of_the_valence_band_top_percent": {"N 2p": 74, "Se 4p": 18, "Hf 5d": 3, "La 4f": 2, "the rest": 4}, "shares_within_0.3_eV_of_the_conduction_band_bottom_percent": {"La 5d": 43, "Hf 5d": 38, "La 4f": 13, "N 2p": 3, "Se 4p": 1, "the rest": 3}, "shares_of_the_highest_filled_state_percent": {"N 2p": 76, "Se 4p": 21, "the rest": 3}, "shares_of_the_lowest_empty_state_percent": {"Hf 5d": 56, "La 5d": 35, "La 4f": 9, "the rest": 1}}, "structure": {"cell": {"a": 4.275, "c": 15.422}, "sites": [["La", "4e", 0, 0, 0.3867], ["Hf", "2a", 0, 0, 0], ["N", "4c", 0, 0.5, 0], ["Se", "4e", 0, 0, 0.1772]], "relaxed_in": "r²SCAN", "starting_structure": "a calculated one from the Alexandria database"}, "ground_state": {"method": "r²SCAN", "program": "our DFT code", "energy_above_hull_meV_per_atom": 29, "magnetic_order": "none"}, "run_times": {"this_property": ["Our DFT code, r²SCAN single point with density of states (7 atoms, 6×6×6 k-mesh, 14×14×14 k-mesh for the density of states): 13 s on 16 vCPUs (AMD EPYC)."]}}